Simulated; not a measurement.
{"formula": "CeNi3", "space_group": "P6_3/mmc", "property": "magnetic ordering temperature, exchange couplings and magnons", "method": {"name": "r²SCAN linear response, with a classical Monte Carlo", "program": "The DFT code and UppASD 6.0.2"}, "notes": ["The spins are turned slightly, with all the electrons free to relax, and the energy is mapped on E = −Σ J e·e over pairs of unit vectors, so a positive J favours parallel spins.", "The response is on a k-mesh of 300 points, with 252 empty bands and a smearing of 0.1 eV.", "The Curie–Weiss temperature is much rougher than an ordering temperature, and can have the wrong sign where couplings compete.", "An element's sites are numbered as they come in the structure.", "The remaining notes are on the crystal's structure and ground state.", "r²SCAN leaves the 4f electron of trivalent Ce at the Fermi level, which can make an insulator a metal. A partly filled 4f shell has several states in r²SCAN, and a calculation can end in one that is up to 0.1 eV per atom above the lowest."], "caution": "Some of these results are doubtful; see the notes after them.", "values": {"curie_temperature_K": null}, "structure": {"cell": {"a": 4.888, "c": 16.415}, "sites": [["Ce", "2c", "1/3", "2/3", 0.25], ["Ce", "4f", "1/3", "2/3", 0.0419], ["Ni", "2a", 0, 0, 0], ["Ni", "2b", 0, 0, 0.25], ["Ni", "2d", "1/3", "2/3", 0.75], ["Ni", "12k", 0.166, 0.332, 0.6272]], "relaxed_in": "r²SCAN", "starting_structure": "a measured one from the Crystallography Open Database"}, "measured": ["Measurements find no magnetic order (a Pauli paramagnet; quoted by Kwiecień and Chełkowska, Molecular Physics Reports, 2004)."], "ground_state": {"method": "r²SCAN", "program": "dft", "energy_above_hull_meV_per_atom": 0, "magnetic_order": "ferromagnetic", "kind_of_order_is_decided_in_this_method": false}, "notes_on_the_results": {"notes": ["Because of the f moments of Ce, none of the figures below is given as a value.", "In this calculation it is a metal. Its spins are Ce1 0.24 μB, with what they induce around them. The moment on Ce2 (0.19 μB) counts as induced, and not as a spin. Spin–orbit coupling is left out, and the functional describes the f moments of Ce badly, so what follows may be far from the truth.", "The chief couplings in meV, each with the first atom's number of such neighbours: Ce1–Ce1 +1.01 (6 at 4.89 Å), +0.10 (6 at 8.47 Å), +0.08 (6 at 8.68 Å), +0.07 (6 at 9.78 Å).", "All of one atom's couplings add up to: Ce1 +7.46 meV. The model fades them out between 7 and 14 Å, and each sum is of the faded ones, though the chief couplings are given whole.", "In the model this order is stable against every small turn, so no spiral, canting or other order lies lower.", "In a classical Monte Carlo (UppASD) it orders at 21 K, against 29 K in mean field. Moments this small change their size as they turn, which the model leaves out, so the temperatures may be wrong by a factor of two or more. The Curie–Weiss temperature is +29 K.", "Magnons, by UppASD's linear spin-wave theory without anisotropy: their band is 83 meV wide, and the stiffness D of ħω = Dq² is 312 meV Å², the geometric mean of three principal values that run from 140 to 460. That is an exchange stiffness A of 0.18 pJ/m. The higher magnons would be broadened by the electrons' spin flips. The model holds these small moments at a fixed size, so its magnons may be far off.", "The remaining notes are on the crystal's structure and ground state.", "The magnetic order is undecided, since the lowest states are too close to rank with confidence. DFT often gives a metal weak moments that the real one lacks, so this one's may not be real."]}, "run_times": {"this_property": ["r²SCAN single point (24 atoms, 72 k-points, spin-polarised, light settings): 50 s on 4 vCPUs (Intel Xeon).", "r²SCAN single point with exchange couplings (24 atoms, 300 k-points, spin-polarised): 39 min on 32 vCPUs (Intel Xeon).", "UppASD, classical Heisenberg Monte Carlo temperature scan with the model's ground state and spin waves (2 spins and 72 couplings per cell, supercells of some thousands of spins): 34 s on 16 vCPUs (AMD EPYC).", "Together these used 21 vCPU-hours."]}}